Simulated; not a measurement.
{"formula": "In2Te3", "space_group": "R-3m", "property": "phonon-limited electrical resistivity", "method": {"name": "An attempt at harmonic phonons and their coupling to the electrons by linear response in r²SCAN, without spin–orbit coupling", "program": "dft", "known_error": "In our tests, several metals that have been made had an imaginary phonon in PBEsol, and of the 48 that didn't, three had one in r²SCAN."}, "notes": ["The second relaxation and the linear response have no dispersion forces.", "The remaining notes are on the crystal's structure and ground state.", "A real form can lie above another if it is made at high pressure or temperature. DFT can also misrank two forms, as r²SCAN puts rutile above anatase, and hcp Co above bcc."], "caution": "The crystal's structure or ground state is in some doubt; see the notes after the results.", "structure": {"cell": {"a": 4.265, "c": 29.464}, "sites": [["In", "6c", 0, 0, 0.3998], ["Te", "3a", 0, 0, 0], ["Te", "6c", 0, 0, 0.2163]], "relaxed_in": "r²SCAN+rVV10", "starting_structure": "a calculated one from the Materials Project"}, "values": {"resistivity_300K_microohm_cm": null}, "ground_state": {"method": "r²SCAN+rVV10", "program": "dft", "energy_above_hull_meV_per_atom": 50, "magnetic_order": "none"}, "notes_on_the_results": {"notes": ["No value is given. In r²SCAN it has an imaginary harmonic phonon, of 7.1i meV at Γ. The crystal may distort, or be held by its atoms' own motion, or the functional may be wrong. Over the two modes of that frequency, Te has 85% of the atoms' mean square displacement and In 15%. That displacement is 100% in the plane of a and b. Of the mean square motion between Te and its nearest neighbours (In), 31% is along the bonds and the rest across them. The run stops at the first phonon past about 2.5i meV, so any that it hadn't reached may be more strongly imaginary. For the linear response, the crystal was first relaxed again in r²SCAN, where its volume is 3.5% larger and its cell's proportions change by 2%.", "The remaining notes are on the crystal's structure and ground state.", "The crystal lies 50 meV per atom above another structure of this formula, one from our own calculations in space group Cc."]}, "run_times": {"this_property": ["r²SCAN single point (5 atoms, 64 k-points): 5 s on 4 vCPUs (AMD EPYC).", "r²SCAN relaxation (5 atoms, 338 k-points, 6 steps): 18 s on 4 vCPUs (AMD EPYC).", "r²SCAN relaxation (5 atoms, 722 k-points, 6 steps): 12 s on 16 vCPUs (AMD EPYC).", "r²SCAN DFPT electron–phonon coupling with its ground state, Boltzmann resistivity and Eliashberg equations, stopped early after an imaginary phonon (5 atoms, 128 k-points, 16-point q-mesh): 2.2 min on 16 vCPUs (AMD EPYC).", "Together these used 40 vCPU-minutes."]}}